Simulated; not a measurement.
{"formula": "MgAl2Cl8", "space_group": "C2/c", "property": "dielectric response", "method": {"name": "r²SCAN perturbation theory for the field, and r²SCAN+rVV10 finite displacements for the vibrations, at 0 K", "program": "dft", "known_error": "In our tests against measurements, in r²SCAN, electronic permittivities of main-group and closed-shell compounds were typically 4% too high (65 crystals), and static ones under 20 were 4% off (85, mostly measured at room temperature)."}, "notes": ["The indices and the reflectance, at normal incidence, hold well below the gap and above the vibrations, and the polarisability is by Clausius and Mossotti's relation. A single permittivity is a mean over directions, and the single index and the reflectance follow from the mean electronic permittivity. The principal indices are listed lowest first, and the birefringence is their spread.", "Tensors have x along a and y in the plane of a and b, and a Born tensor is that of the atom at its site's listed position, with a row for each direction of the field. An element's sites are numbered in the structure's order.", "The listed frequencies are harmonic, at Γ and transverse, with each degenerate set given once. Stability away from Γ wasn't calculated.", "The remaining notes are on the crystal's structure and ground state.", "The gap of a halide in r²SCAN+rVV10 is typically 25 to 35% too narrow, by our tests."], "caution": "The crystal's structure or ground state is in some doubt; see the notes after the results.", "structure": {"cell": {"a": 16.918, "b": 7.57, "c": 11.626, "beta": 131.61}, "sites": [["Mg", "4e", 0, 0.012, 0.25], ["Al", "8f", 0.0896, 0.2556, 0.0349], ["Cl", "8f", 0.07, 0.2275, 0.6858], ["Cl", "8f", 0.0897, 0.2496, 0.2219], ["Cl", "8f", 0.1598, 0.0185, 0.0291], ["Cl", "8f", 0.1631, 0.4882, 0.0504]], "relaxed_in": "r²SCAN+rVV10", "starting_structure": "a calculated one from the Materials Project"}, "values": {"static_permittivity": 4.04, "electronic_permittivity": 2.61, "ionic_permittivity": 1.43, "refractive_index": 1.61, "principal_refractive_indices": [1.594, 1.613, 1.636], "birefringence": 0.042, "reflectance_below_the_gap": 0.055, "electronic_polarisability_Å3_per_formula_unit": 23.2, "static_permittivity_tensor": [[4.12, 0, -0.68], [0, 3.76, 0], [-0.68, 0, 4.22]], "electronic_permittivity_tensor": [[2.6, 0, -0.07], [0, 2.6, 0], [-0.07, 0, 2.62]], "born_charges_e": [{"site": "Mg", "mean": 2.08, "tensor": [[2.06, 0, -0.24], [0, 2.07, 0], [-0.43, 0, 2.12]]}, {"site": "Al", "mean": 2.39, "tensor": [[2.3, 0.04, -0.26], [0.15, 2.45, 0.08], [-0.16, 0.29, 2.43]]}, {"site": "Cl1", "mean": -0.84, "tensor": [[-0.71, -0.12, -0.13], [-0.13, -0.69, 0.15], [-0.11, 0.21, -1.13]]}, {"site": "Cl2", "mean": -0.93, "tensor": [[-1.14, -0.31, 0.53], [-0.32, -0.7, 0.13], [0.53, 0.1, -0.94]]}, {"site": "Cl3", "mean": -0.84, "tensor": [[-0.69, 0.34, 0.01], [0.3, -0.96, -0.14], [0.01, -0.15, -0.86]]}, {"site": "Cl4", "mean": -0.83, "tensor": [[-0.79, -0.33, -0.03], [-0.35, -1.13, -0.06], [-0.05, -0.11, -0.56]]}], "infrared_active_frequencies_cm-1": [63, 67, 81, 88, 91, 103, 106, 117, 124, 137, 146, 148, 156, 164, 166, 176, 197, 212, 224, 257, 279, 282, 343, 346, 456, 457, 473, 494, 549, 549], "permittivity_that_each_adds": [0.01, 0.0, 0.02, 0.0, 0.01, 0.04, 0.02, 0.07, 0.02, 0.04, 0.01, 0.08, 0.13, 0.03, 0.0, 0.0, 0.0, 0.02, 0.0, 0.2, 0.16, 0.16, 0.01, 0.01, 0.05, 0.11, 0.13, 0.0, 0.02, 0.07], "other_optical_frequencies_cm-1": [54, 59, 59, 65, 70, 80, 80, 87, 92, 101, 103, 119, 120, 126, 139, 145, 173, 176, 185, 186, 209, 241, 266, 271, 290, 343, 349, 443, 452, 477, 479, 542, 551], "highest_polar_longitudinal_frequency_cm-1": 577}, "ground_state": {"method": "r²SCAN+rVV10", "program": "dft", "energy_above_hull_meV_per_atom": 20, "magnetic_order": "none"}, "notes_on_the_results": {"notes": ["Of the 1.43 that the ions add to the mean permittivity, 0.20 comes from the vibration at 257 cm⁻¹ (kinetic energy 57% Mg and 42% Cl), 0.16 from that at 279 cm⁻¹ (64% Mg and 35% Cl) and 0.16 from that at 282 cm⁻¹ (66% Mg and 31% Cl). The lowest vibration that adds 0.1 or more is at 156 cm⁻¹ (81% Cl and 15% Al), and adds 0.13. The polar vibrations' mean frequency, weighted by what each adds and taken over inverse squares, is 203 cm⁻¹. That leaves out those under 103 cm⁻¹, which together add only 0.03.", "The lowest optical vibration's kinetic energy is 91% Cl, and the highest one's 66% Al and 33% Cl.", "The structure's symmetry forbids piezoelectricity.", "The remaining notes are on the crystal's structure and ground state.", "Learned potentials relaxed some other structures of this formula and put them higher, and DFT didn't calculate them, so one may still be lower."]}, "run_times": {"this_property": ["r²SCAN+rVV10 finite-difference Γ-point phonons with their ground state (22 atoms, 18 k-points): 2.3 min on 16 vCPUs (AMD EPYC).", "r²SCAN DFPT permittivity and Born charges with their ground state (22 atoms, 18 k-points, further k-points of its own for the field's response): 18 s on 16 vCPUs (AMD EPYC).", "Together these used 42 vCPU-minutes."]}}